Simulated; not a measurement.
{"formula": "HfZrSi2O8", "space_group": "I-4m2", "property": "effective masses", "method": {"name": "r²SCAN without spin–orbit coupling or phonons, as the bare bands' conductivity masses, averaged over each edge's carriers at 300 K", "program": "The DFT code and BoltzTraP2 26.3.1", "known_error": "In our tests against HSE06 with spin–orbit coupling, r²SCAN's mean masses were 8% off for the electrons of 12 semiconductors and 13% off for the holes of nine, which were mostly too light."}, "notes": ["A carrier's mass is the harmonic mean over directions.", "The distance to the next band is the least at one k-point, among the states within 0.1 eV of the edge.", "Values are capped at 50 mₑ. A heavier mass is only rough, and the interpolation's noise can make it far too light.", "Coordinates of k are in the reciprocal axes of the conventional cell.", "The remaining notes are on the crystal's structure and ground state.", "The gap in r²SCAN is typically 20 to 30% too narrow, by our tests."], "structure": {"cell": {"a": 6.603, "c": 5.98}, "sites": [["Hf", "2a", 0, 0, 0], ["Zr", "2c", 0, 0.5, 0.25], ["Si", "2b", 0, 0, 0.5], ["Si", "2d", 0, 0.5, 0.75], ["O", "8i", 0.1836, 0, 0.6804], ["O", "8i", 0.315, 0, 0.0712]], "relaxed_in": "r²SCAN", "starting_structure": "a calculated one from the Alexandria database"}, "values": {"electron_mass_mₑ": 2.5, "electron_masses_by_direction_mₑ": {"in the ab plane": 1.7, "along c": "over 50"}, "electron_density_of_states_mass_mₑ": 6.5, "effective_density_of_conduction_states_at_300_K_per_cm3": 4.2e+20, "conduction_bottom_at": "zone-boundary point k = (0.5, 0.5, 0)", "distance_to_the_next_conduction_band_eV": 0.5, "hole_mass_mₑ": 2.4, "hole_masses_by_direction_mₑ": {"in the ab plane": 1.9, "along c": 6.1}, "hole_density_of_states_mass_mₑ": 3.5, "effective_density_of_valence_states_at_300_K_per_cm3": 1.6e+20, "valence_top_at": "Γ", "distance_to_the_next_valence_band_eV": 0.17}, "ground_state": {"method": "r²SCAN", "program": "dft", "energy_above_hull_meV_per_atom": 0, "magnetic_order": "none"}, "notes_on_the_results": {"notes": ["Electrons, whose edge lies at the zone-boundary point k = (0.5, 0.5, 0): 1.72 mₑ in the ab plane and 60 along c, with a harmonic mean of 2.54. Their density-of-states mass, with all bands and valleys, is 6.50 mₑ. At the edge's own wavevector, the next band lies 0.66 eV higher. Among the states within 0.1 eV of the edge, that vertical distance falls to about 0.50 eV."]}, "run_times": {"this_property": ["r²SCAN single point with band energies, 2 runs (12 atoms, 4×4×4 k-mesh): 8 s (bands at 1 k-point) and 16 s (bands at 59 k-points) on 4 vCPUs (AMD EPYC).", "r²SCAN single point with band energies, 4 runs (12 atoms, 4×4×4 k-mesh): from 10 s (bands at 181 k-points) to 15 s (bands at 320 k-points) on 16 vCPUs (AMD EPYC), summing to 53 s.", "BoltzTraP2, band interpolation and Boltzmann transport (12 atoms, 4 bands, 481 irreducible k-points): 12 s on 4 vCPUs (Intel Xeon).", "Together these used 17 vCPU-minutes."]}}